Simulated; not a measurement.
{"subject": "Diffusion of one Ta adatom on Au(111)", "series": ["Adatoms on Au(111), in which the adatom changes", "Ta adatoms on metals' close-packed faces, in which the substrate's metal changes"], "substrate": "The cell has Au₆₄ and one adatom, in 11.60 × 11.60 Å at 60°, and is 22.6 Å high. It was cut from the fcc crystal (a = 4.101 Å in r²SCAN+rVV10), with close-packed rows along x, and its lowest 32 atoms are held. The clean slab was relaxed in each semilocal method, also from one random shake, which found nothing lower by over 0.02 eV. No other reconstruction was tried, whatever the real face does.", "method": {"r²SCAN+rVV10": "Plane-wave PAW in the DFT code, with a cutoff of 450 eV (the middle of a smooth one), 3 × 3 k-points centred on Γ, Gaussian smearing of 0.15 eV extrapolated to zero, and a dipole correction. Spin is collinear, with a free moment. Each site and saddle is converged to 0.03 eV/Å on DFT's own forces, and each saddle's DFT curvature along its path is negative or nearly zero, unless a doubt says otherwise. Forces had an SCF tolerance of 1e-6 eV an atom, which is looser than the default. Each energy had the default, and the program's search for lower electronic states.", "PBEsol": "Converged in the same way at its own lattice constant (-0.4%), with a cutoff of 420 eV. Its points began at r²SCAN+rVV10's, and it had no search of its own for other sites or paths.", "RPBE": "Converged in the same way at its own lattice constant (+2.4%), with a cutoff of 420 eV. Its points began at r²SCAN+rVV10's, and it had no search of its own for other sites or paths.", "search": "The learned potential PET-MAD-S v1.6.0 and then PET-OMat-S v1.0.0, corrected to this case's 28 r²SCAN+rVV10 points, proposed the structures. From 6 unlike places it found 2 sites and traced 1 path between sites, and 4 exchanges with one surface atom, of which DFT followed the lowest if it came within about 0.6 eV of the hops. Every energy here is DFT's, but which sites a saddle joins, and the stability of each point in other directions, rest on that corrected potential.", "left_out": "The energies have no zero-point or thermal part, and no spin–orbit coupling. The cell is neutral, and the surface has no defects but those named."}, "known_errors": ["Against 87 measured barriers on flat faces, mostly of metals, r²SCAN+rVV10's median error is 26% (0.08 eV), more often too high than too low, which misses our mark of 20%. Between cases that share an adatom or a substrate and differ by over 0.1 eV, it has the right order in 169 of 186 pairs, with a mean error of 47% of the mean difference. The measurements have errors too, and those of different laboratories sometimes differ severalfold. On the 67 that all three have, the median errors are 25% in r²SCAN+rVV10, 26% in PBEsol and 19% in RPBE.", "Against 26 measured adsorption energies of metal atoms, nearly all on metals, r²SCAN+rVV10's median error is 26% (0.53 eV; always guessing the measured median gives 15%), and it binds too strongly in 21. That misses our mark of 10%.", "A harder search from other starts, begun on another potential, was made for 24 random cases of this sort. It changed none of 31 barriers by over 0.03 eV, and 2 more had a value in only one of the searches. Rearranged structures are only met by chance, and it met one over 0.1 eV below the usual search's lowest in 1 of those cases. In one its lowest site was 1.6 eV (20%) higher.", "In 15 random cases on flat metals, two more layers with a finer k-mesh and more vacuum changed barriers by a mean of 0.01 eV (2% of their mean size) and at most 0.03 eV, and adsorption energies by a mean of 0.04 eV (1% or less of their mean size) and at most 0.14 eV. In 1 case the larger cell gave no barrier. In one more the two cells' lowest sites were unlike structures, 2.8 eV apart.", "In 11 random cases on flat metals, a wider cell changed barriers by a mean of 0.01 eV (3% of their mean size) and at most 0.07 eV, and adsorption energies by a mean of 0.04 eV (1% of their mean size) and at most 0.11 eV. In one more the two cells' lowest sites were unlike structures, 1.1 eV apart."], "meanings": "An adsorption energy is from the clean slab and the free atom, and is negative where the atom binds. A barrier for hopping is the highest saddle on the lowest route that was found from the adatom's lowest site to a copy of it, less that site's energy. A structure counts as rearranged, and not as a site, if an atom of the slab has left its place, or if the adatom lies over 2 Å below where it would touch the slab from above (by covalent radii). In an exchange the adatom takes a surface atom's place, and that atom becomes the adatom. Its barrier also counts from the lowest site.", "doubts": ["Some of these results are doubtful; see the notes after them."], "energies_eV": {"barrier for hopping, in the easiest direction": {"r²SCAN+rVV10": 0.07, "PBEsol": 0.097, "RPBE": 0.036}, "barrier for exchange with a surface atom": {"r²SCAN+rVV10": 0.109, "PBEsol": 0.278, "RPBE": 0.027}, "adsorption energy": {"r²SCAN+rVV10": -4.449, "PBEsol": -5.105, "RPBE": -3.804}, "energy after an exchange, from the adatom's lowest site": {"r²SCAN+rVV10": -2.701}, "adsorption energy in the rearranged structure": {"r²SCAN+rVV10": -6.595}}, "agreement_between_methods": ["The barrier for hopping spans 0.061 eV among these 3 methods, or 90% of their mean size.", "The adsorption energy spans 1.301 eV among these 3 methods, or 29% of their mean size.", "Of the easiest hop and exchange, the easiest hop is lower in r²SCAN+rVV10 and PBEsol, while the two lie within 0.02 eV in RPBE.", "They agree on the sign of each energy that more than one of them gives."], "rates_per_second": {"about": "At 25, 100, 250 and 400 °C, for crossing one copy of that saddle from the site that its barrier counts from, by transition-state theory with no tunnelling or recrossing. The prefactors haven't been checked against measurements, and an error of 0.1 eV in a barrier changes a rate 49-fold at 25 °C and 5.6-fold at 400 °C.", "hopping, in the easiest direction": {"prefactor": "6.2e12, 7.8e12, 1.1e13, 1.4e13 (assumed to be kT/h, so these rates may be tenfold off or more)", "note": "The barrier is under 3 kT from 25 °C in r²SCAN+rVV10 and RPBE, and from 250 °C in PBEsol. The motion is then no longer by separate hops, and the rate is only a scale.", "r²SCAN+rVV10": "4.1e11, 8.8e11, 2.3e12, 4.2e12", "PBEsol": "1.4e11, 3.8e11, 1.3e12, 2.6e12", "RPBE": "1.5e12, 2.5e12, 4.9e12, 7.5e12", "fastest_over_slowest": "11, 6.7, 3.9, 2.9"}, "exchange with a surface atom": {"prefactor": "6.2e12, 7.8e12, 1.1e13, 1.4e13 (assumed to be kT/h, so these rates may be tenfold off or more)", "note": "The barrier is under 3 kT from 25 °C in RPBE, and from 250 °C in r²SCAN+rVV10. The motion is then no longer by separate hops, and the rate is only a scale.", "r²SCAN+rVV10": "8.9e10, 2.6e11, 9.7e11, 2.1e12", "PBEsol": "1.2e8, 1.4e9, 2.3e10, 1.2e11", "RPBE": "2.2e12, 3.4e12, 6.0e12, 8.8e12", "fastest_over_slowest": "1.7e4, 2.5e3, 2.6e2, 76"}}, "routes_in_r²SCAN+rVV10": {"barrier for hopping, in the easiest direction": "Routes of this height span the whole plane. On the corrected potential one of them has 2 moves, of 1.7 and 1.7 Å, and advances by (1.4, -2.5) Å.", "barrier for exchange with a surface atom": "On the corrected potential the Au atom that is pushed out ends 3.0 Å from where the adatom was."}, "sites_and_saddles_in_r²SCAN+rVV10": {"lowest site": {"place": "an hcp hollow (above an atom of the second layer)", "nearest_neighbours_A": "3 Au at 2.48", "height_over_the_clean_slab's_outermost_atom_A": 1.53, "most_displaced_atom_of_the_slab": "Au, by 0.34 Å", "adatom's_Bader_charge_e": 1.31, "adatom's_Hirshfeld_moment_muB": 1.07, "cell's_moment_muB": 1.25, "change_in_the_work_function_eV": -0.51, "atoms_around_the_adatom_A": "Ta 0.00 0.00 0.00; Au 0.01 -2.00 -1.47; Au -1.73 1.01 -1.47; Au 1.74 1.01 -1.46; Au -2.87 -1.65 -1.50; Au 2.88 -1.66 -1.50; Au 0.00 3.32 -1.50; Au 0.00 0.00 -3.81"}, "saddle of the hop": {"energy_over_the_lowest_site_eV": 0.07, "place": "0.4 Å from a bridge", "nearest_neighbours_A": "2 Au at 2.48, 1 Au at 2.60, 1 Au at 2.93", "height_over_the_clean_slab's_outermost_atom_A": 1.59, "most_displaced_atom_of_the_slab": "Au, by 0.39 Å", "adatom's_Bader_charge_e": 1.31, "adatom's_Hirshfeld_moment_muB": 1.04, "cell's_moment_muB": 1.13, "change_in_the_work_function_eV": -0.54, "adatom's_rough_share_of_the_motion_along_the_path": 0.49, "atoms_around_the_adatom_A": "Ta 0.00 0.00 0.00; Au -0.56 1.79 -1.62; Au 1.27 -1.38 -1.62; Au -1.95 -1.13 -1.29; Au 2.26 1.30 -1.33; Au -3.39 1.41 -1.58; Au -0.48 -3.64 -1.58; Au 1.00 0.58 -3.93"}, "saddle of the exchange": {"energy_over_the_lowest_site_eV": 0.109, "nearest_neighbours_A": "1 Au at 2.46, 2 Au at 2.49", "height_over_the_clean_slab's_outermost_atom_A": 1.52, "most_displaced_atom_of_the_slab": "Au, by 1.33 Å, with its neighbours 1 Ta at 2.46 Å", "adatom's_Bader_charge_e": 1.4, "adatom's_Hirshfeld_moment_muB": 1.08, "cell's_moment_muB": 1.31, "change_in_the_work_function_eV": -0.38, "adatom's_rough_share_of_the_motion_along_the_path": 0.19, "atoms_around_the_adatom_A": "Ta 0.00 0.00 0.00; Au 0.01 -2.43 -0.40; Au -1.70 0.98 -1.53; Au 1.71 0.98 -1.52; Au -2.71 -1.67 -1.41; Au 2.74 -1.67 -1.41; Au 0.01 3.34 -1.51; Au 0.01 -0.02 -3.78"}, "end of the exchange": {"energy_over_the_lowest_site_eV": -2.701, "nearest_neighbours_A": "1 Au at 2.57, 3 Au at 2.76, 2 Au at 2.77, 2 Au at 2.84, 1 Au at 3.02, 1 Au at 3.03", "height_over_the_clean_slab's_outermost_atom_A": -0.16, "most_displaced_atom_of_the_slab": "Au, by 2.39 Å, with its neighbours 1 Ta at 2.57 Å", "place": "in the place of the atom that it pushed out", "adatom's_Bader_charge_e": 1.75, "adatom's_Hirshfeld_moment_muB": 0.0, "change_in_the_work_function_eV": -0.21, "atoms_around_the_adatom_A": "Ta 0.00 0.00 0.00; Au -0.01 -1.39 2.16; Au 1.44 -0.90 -2.18; Au 0.00 1.62 -2.23; Au -1.44 -0.90 -2.18; Au 1.42 2.36 0.24; Au -1.42 2.36 0.25; Au 2.83 -0.07 0.25; Au -2.83 -0.08 0.25; Au 1.50 -2.62 0.17; Au -1.50 -2.63 0.17; Au 2.91 1.60 -2.22; Au -2.91 1.60 -2.22; Au 0.00 -3.44 -2.21"}, "other site 1": {"energy_over_the_lowest_site_eV": 0.024, "place": "an fcc hollow (above no atom of the second layer)", "nearest_neighbours_A": "3 Au at 2.49", "height_over_the_clean_slab's_outermost_atom_A": 1.59, "most_displaced_atom_of_the_slab": "Au, by 0.35 Å", "adatom's_Bader_charge_e": 1.32, "adatom's_Hirshfeld_moment_muB": 1.02, "cell's_moment_muB": 1.11, "change_in_the_work_function_eV": -0.55, "atoms_around_the_adatom_A": "Ta 0.00 0.00 0.00; Au 1.74 -1.00 -1.47; Au -1.74 -1.00 -1.47; Au 0.00 2.00 -1.47; Au 0.00 -3.31 -1.55; Au -2.87 1.66 -1.55; Au 2.87 1.66 -1.55"}, "rearranged structure": {"energy_over_the_lowest_site_eV": -2.145, "nearest_neighbours_A": "2 Au at 2.72, 1 Au at 2.74, 2 Au at 2.82, 1 Au at 2.84, 3 Au at 2.85", "height_over_the_clean_slab's_outermost_atom_A": -0.23, "most_displaced_atom_of_the_slab": "Au, by 2.80 Å, with its neighbours 1 Au at 2.68, 1 Au at 2.75, 1 Ta at 2.85, 1 Au at 2.87, 1 Au at 2.88, 1 Au at 2.91, 2 Au at 3.01, 1 Au at 3.02 Å", "adatom's_Bader_charge_e": 1.66, "adatom's_Hirshfeld_moment_muB": 0.0, "change_in_the_work_function_eV": -0.17, "atoms_around_the_adatom_A": "Ta 0.00 0.00 0.00; Au 1.42 -0.85 -2.15; Au -0.03 1.66 -2.15; Au -1.50 -0.87 -2.13; Au 1.41 2.42 0.34; Au 2.80 0.01 0.34; Au -1.41 2.45 0.33; Au 1.42 -2.44 0.33; Au -1.33 -2.50 0.28; Au -2.83 0.10 0.28; Au 2.88 1.67 -2.14; Au -0.04 -3.38 -2.14; Au -2.95 1.66 -2.14; Au -3.02 -1.74 2.22"}}, "clean_surface": {"work_function_eV": {"r²SCAN+rVV10": 5.18, "PBEsol": 5.23, "RPBE": 4.95}, "top_layer's_d_band_centre_from_the_Fermi_level_eV": {"r²SCAN+rVV10": {"Au": -3.71}}}, "free_atom": {"moment_muB": {"r²SCAN+rVV10": 3.0, "PBEsol": 3.0, "RPBE": 3.0}}, "notes_on_the_results": {"doubts": ["The search met a structure in which the atom has gone beneath the surface, or displaced or reacted with its atoms, and which is 2.15 eV lower in r²SCAN+rVV10. So any barriers are those of a metastable adatom, and the barrier to that structure, which wasn't calculated, may be lower."]}, "run_times": ["r²SCAN+rVV10 relaxation of a bulk metal in the DFT code (1 atoms): 8 s on 8 vCPUs (AMD EPYC).", "r²SCAN+rVV10 relaxation of a clean slab (64 atoms): 400 s on 16 vCPUs (AMD EPYC).", "search for sites and paths on the learned potential PET-MAD-S v1.6.0 (65 atoms): 981 s on 8 vCPUs (AMD EPYC).", "r²SCAN+rVV10 single points that steer the search in the DFT code, 8 runs (65 atoms): 152 to 288 s each on 16 vCPUs (AMD EPYC, AMD EPYC 9755, Intel Xeon, Intel Xeon 6975P-C).", "search for sites and paths on the learned potential PET-OMat-S v1.0.0, corrected to the DFT points so far, 4 runs (65 atoms): 143 to 232 s each on 8 vCPUs (AMD EPYC).", "r²SCAN+rVV10 points that settle a minimum, and its search for lower states, in the DFT code, 5 runs (65 atoms): 250 to 876 s each on 16 vCPUs (AMD EPYC, Intel Xeon).", "r²SCAN+rVV10 points that settle a saddle, and its search for lower states, in the DFT code, 2 runs (65 atoms): 474 to 1,138 s each on 16 vCPUs (AMD EPYC, Intel Xeon).", "r²SCAN+rVV10 single point of a clean slab, with the search for lower states, in the DFT code (64 atoms): 299 s on 16 vCPUs (AMD EPYC).", "r²SCAN+rVV10 states of a free atom in the DFT code (1 atoms): 49 s on 8 vCPUs (AMD EPYC).", "PBEsol relaxation of a bulk metal in the DFT code (1 atoms): 7 s on 8 vCPUs (AMD EPYC).", "PBEsol relaxation of a clean slab, 2 runs (64 atoms): 18 to 185 s each on 16 vCPUs (AMD EPYC).", "PBEsol single point of a clean slab, with the search for lower states, in the DFT code (64 atoms): 193 s on 16 vCPUs (AMD EPYC).", "PBEsol states of a free atom in the DFT code (1 atoms): 16 s on 8 vCPUs (AMD EPYC).", "PBEsol points that settle a minimum, and its search for lower states, in the DFT code, 2 runs (65 atoms): 289 to 296 s each on 16 vCPUs (AMD EPYC).", "PBEsol points that settle a saddle, and its search for lower states, in the DFT code, 2 runs (65 atoms): 365 to 666 s each on 16 vCPUs (AMD EPYC).", "RPBE relaxation of a bulk metal in the DFT code (1 atoms): 7 s on 8 vCPUs (AMD EPYC).", "RPBE relaxation of a clean slab, 2 runs (64 atoms): 19 to 195 s each on 16 vCPUs (AMD EPYC).", "RPBE single point of a clean slab, with the search for lower states, in the DFT code (64 atoms): 187 s on 16 vCPUs (AMD EPYC).", "RPBE states of a free atom in the DFT code (1 atoms): 17 s on 8 vCPUs (AMD EPYC).", "RPBE points that settle a minimum, and its search for lower states, in the DFT code, 2 runs (65 atoms): 307 to 352 s each on 16 vCPUs (AMD EPYC).", "RPBE points that settle a saddle, and its search for lower states, in the DFT code, 2 runs (65 atoms): 447 to 573 s each on 16 vCPUs (AMD EPYC)."]}